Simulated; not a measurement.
{"property": "capture of carriers at a defect's level", "host": "α-Al₂O₃", "formula": "Al2O3", "space_group": "R-3c", "defect": "Ca on a site of Al next to an interstitial H", "symbol": "Ca_Al–H_i", "level": "(+1/0)", "method": "Every value is calculated by DFT, and not measured, in our plane-wave PAW DFT code. Each is under its method's name: the screened hybrid HSE06; DD-r²SCAN, which is r²SCAN with a share of 1/ε∞ = 0.322 of unscreened exact exchange; the middle-range hybrid HISS; or plain r²SCAN, whose gap is too narrow. The cell has 190 sites, on r²SCAN's lattice, with one mean-value k-point and smooth cutoffs centred on 510 eV (HSE06 and HISS) and 540 eV (DD-r²SCAN and r²SCAN). Each charge's start came from a search of many sites, shapes and spins in r²SCAN and HSE06, on an earlier build. HSE06 relaxed those starts. To find two states that a downhill path joins, one charge's structure is then given the other charge and relaxed. Each method relaxed both states at those spins, and followed each along the line through the minima, with closed shells kept unpolarised. Lower electronic states were searched for at both minima's structures, and not at the other points. The points take a looser SCF tolerance than the default, which moved a test's energy by under 0.2 meV. Where the carrier leaves its orbital on the defect, the difference of the two curves is extended as a straight line. Levels have Kumagai and Oba's correction (Phys. Rev. B 89, 195205), and count from that method's own band edges. The ions beyond the cell are added, as a second vibration that a point charge displaces, to the relaxation energies, Huang–Rhys factors, light, barriers and cross-sections. Cross-sections follow Alkauskas, Yan and Van de Walle (Phys. Rev. B 90, 075202), on each method's anharmonic curves. All take HSE06's electron–phonon coupling with the bands within 26 meV of the edge, uncorrected for the cell's charge, and a point charge's Sommerfeld factor at HSE06's harmonic mean mass. That analysis is by our own code. There is no spin–orbit coupling, dispersion term, vibrational entropy or narrowing of the gap by vibrations.", "lab_check": {"result": "This kind missed most of the marks that were set before it was compared with measurements. Only its levels passed. The figures are HSE06's, mostly for Si, Ge and GaN, and no gate oxide or silicon nitride was checked.", "levels": "Passed in HSE06 and DD-r²SCAN, and missed in the other two. 55 of 57 were found, and missed by 0.13 eV on average (10% of the gap), and by up to 0.67. DD-r²SCAN's missed by 0.13, HISS's by 0.18 and r²SCAN's by 0.28. Differences within a host missed by 0.14 eV, which is 90% of their mean size, though those over 0.2 eV had the right sign in 93% of pairs. The only three in oxides (Ga₂O₃ and ZnO) were all about 0.4 eV too shallow (34 to 71% of their depth). HSE06's gaps of GaN and AlN are 8% too narrow, and the other hybrids' 5 to 16% too wide. Oxides' gaps may be further off.", "relaxation_energies": "Missed. 20 were too large by 0.17 eV on average (53% of the measured mean), as an offset and not a factor, and the other hybrids' were larger still. In GaN about 0.07 eV of that comes from how the measured ones are defined. Changes within a host were good to 28%, and those over 0.1 eV had the right sign in 96% of pairs. Ten phonon energies were 37% too low, largely as they leave out the ions beyond the cell.", "light": "Missed. All 16 energies were too low, by 0.45 eV on average (17%; DD-r²SCAN's missed by 12% and HISS's by 11%) and by up to 1.3 in ZnO, though changes over 0.2 eV within a host all had the right sign. Ten widths in GaN were within 11% on average, but their order was unreliable.", "cross_sections": "Missed badly. 30 of 44 got a value. The 16 that release under three times their relaxation energy were off by a median factor of 10, and by up to 10⁵. The other 14 were off by a median factor of about 6,000, and by up to 10¹⁰ or more, nearly all too low, as were all 7 at attractive centres.", "barriers": "Missed. The cross-sections' own had a value for only 11, which missed by 0.02 eV on average, or as much as their size. Of the 16 classical barriers on the curves, 8 were under 0.1 eV, and the rest were 0.12 to 2.3 eV. So a high barrier or a small cross-section here doesn't show that the real capture is slow."}, "known_error": "A random sample, of 69 levels of 25 defects, was repeated in HSE06 in a cell about twice as large, at one k-point. In gaps over 2 eV the levels moved by 0.3% of the gap on average, the relaxation energies by 1.5% of their mean and the barriers by 5% of theirs. In narrower gaps those were 1.3%, 7% and 27%, the last mostly in a few cases. Cross-sections typically moved under twofold, but at worst by over 10⁵ (in Ge). By the later, fuller set of those repeats, about one in nine distances between the minima, and one in seven Huang–Rhys factors, moved by 10% or more. Searching 26 crossings in all coordinates changed their barriers by about 20% of their mean, and lowered 5 by over 0.1 eV. In a small cell, VASP's HSE06 repeated 172 sums of the two relaxation energies to 0.3% of their mean in the wider gaps, and to 0.5% in the narrower. In one more it ended in another electronic state, and was 55% higher. A barrier that rests on an extended curve is rough. Searching 61 defects again, with three times the random moves, found a lower state at 7 of their 183 stable charges (4%).", "definitions": "Q is the mass-weighted distance along the straight line from the higher charge's minimum (x = 0) to the lower's (x = 1). A charge's relaxation energy is its energy at the other's structure above its own minimum. Its phonon energy is from the cell's curvature along Q about that minimum, and its Huang–Rhys factor counts the phonons in its relaxation. A barrier on the curves is the least classical energy at which the two states meet, with the carrier at its band's edge. Tunnelling or a crossing off the line can make a real activation energy far lower, and a repulsive centre's field adds to it. Marcus's is (released − λ)²/4λ, for the mean relaxation energy λ, where the two are within twofold. A capture is inverted if it releases more than the final charge's relaxation energy. Light's energies are vertical ones, between the level and that band's edge. They're given where they lie in the gap and both charges keep the carrier on the defect, and don't show that it glows. A width is at half height, for a Gaussian. It takes one vibration along the line for all those in the cell, and so is narrower than they would give wherever soft and stiff ones both take part. A cross-section is for direct capture by many phonons alone, into one final structure, and is the coefficient over √(3kT/m), with the density-of-states mass. It leaves out capture through excited or hydrogen-like states, other vibrations, Auger capture and light, so a real one can be far larger. The carrier is taken to be in its band, though many oxides trap holes by themselves. A host's atom between the sites, with an empty site beside it, has sometimes just swung aside by about 1 Å, with its bonds whole. A small v is a vacancy.", "notes_with_values_in_HSE06_unless_they_name_another_method": ["Some of these results are doubtful; see the notes after them."], "band_gap_eV": {"HSE06": 8.11, "DD-r²SCAN": 10.15, "HISS": 9.45, "r²SCAN": 7.15}, "level_above_valence_band_eV": {"HSE06": 0.83, "DD-r²SCAN": 1.78, "HISS": 1.24, "r²SCAN": 0.22}, "distance_between_the_minima_u½Å": {"HSE06": 1.91, "DD-r²SCAN": 2.18, "HISS": 2.12, "r²SCAN": 1.7}, "longest_move_of_an_atom_Å": {"HSE06": 0.19, "DD-r²SCAN": 0.22, "HISS": 0.22, "r²SCAN": 0.16}, "part_of_each_relaxation_energy_from_ions_beyond_the_cell_eV": 0.39, "states": [{"charge": 1, "net_spin_μB": 1, "structure_in_HSE06": "One H lies between the sites, with 1 O at 0.99 Å. One Ca lies 0.49 Å from a 6-fold site of Al, with 7 O at 2.08 to 2.90 Å and 1 H at 2.15 Å. Those two atoms are 2.15 Å apart.", "relaxation_is_a_rough_one_from_an_extended_curve_in": "HSE06 and r²SCAN", "relaxation_energy_eV": {"HSE06": 1.31, "DD-r²SCAN": 1.58, "HISS": 1.56, "r²SCAN": 0.92}, "phonon_energy_meV": {"HSE06": 50, "DD-r²SCAN": 49, "HISS": 50, "r²SCAN": 42}, "Huang_Rhys_factor": {"HSE06": 22.0, "DD-r²SCAN": 28.0, "HISS": 27.0, "r²SCAN": 16.0}}, {"charge": 0, "net_spin_μB": 0, "structure_in_HSE06": "One H lies between the sites, with 1 O at 0.98 Å. One Ca lies 0.40 Å from a 6-fold site of Al, with 6 O at 2.01 to 2.41 Å and 1 H at 2.11 Å. Those two atoms are 2.11 Å apart.", "relaxation_energy_eV": {"HSE06": 1.78, "DD-r²SCAN": 1.96, "HISS": 1.97, "r²SCAN": 1.44}, "phonon_energy_meV": {"HSE06": 58, "DD-r²SCAN": 55, "HISS": 57, "r²SCAN": 57}, "Huang_Rhys_factor": {"HSE06": 28.0, "DD-r²SCAN": 32.0, "HISS": 32.0, "r²SCAN": 22.0}}], "electron_capture": {"reaction": "Ca_Al–H_i(+1) + e⁻ → Ca_Al–H_i(0)", "centre": "attractive", "energy_released_eV": {"HSE06": 7.28, "DD-r²SCAN": 8.37, "HISS": 8.21, "r²SCAN": 6.93}, "barrier_on_the_curves_eV": {"HSE06": "over 2.5", "DD-r²SCAN": "over 2.5", "HISS": "over 2.5", "r²SCAN": "over 2.5"}, "Marcus's_barrier_eV": {"HSE06": "over 2.5", "DD-r²SCAN": "over 2.5", "HISS": "over 2.5", "r²SCAN": "over 2.5"}, "emitted_light_eV": {"HSE06": 5.49, "DD-r²SCAN": 6.41, "HISS": 6.24, "r²SCAN": 5.5}, "its_width_at_0_K_eV": {"HSE06": 0.84, "DD-r²SCAN": 0.83, "HISS": 0.85, "r²SCAN": 0.79}, "absorbed_light_that_frees_the_carrier_eV": {"DD-r²SCAN": 9.95}, "doubts_on_the_cross_section": "In HSE06 the capture releases over three times its relaxation energy, where one vibration gives far too little, and other routes usually take over. An attractive centre often captures much faster through its hydrogen-like states.", "direct_multiphonon_cross_section_at_300_K_cm²": {"HSE06": "under 1e-24", "DD-r²SCAN": "under 1e-24", "HISS": "under 1e-24", "r²SCAN": "under 1e-24"}, "in_HSE06": {"coupling_eV_per_u½Å": 0.019, "coupling_taken_at": "Ca_Al–H_i(+1)", "Sommerfeld_factor_at_300_K": 10.0}}, "hole_capture": {"reaction": "Ca_Al–H_i(0) + h⁺ → Ca_Al–H_i(+1)", "centre": "neutral", "energy_released_eV": {"HSE06": 0.83, "DD-r²SCAN": 1.78, "HISS": 1.24, "r²SCAN": 0.22}, "barrier_rests_on_an_extended_curve_in": "HSE06, DD-r²SCAN and r²SCAN", "barrier_on_the_curves_eV": {"HSE06": 0.06, "DD-r²SCAN": 0.01, "HISS": 0.03}, "Marcus's_barrier_eV": {"HSE06": 0.08, "DD-r²SCAN": 0.0, "HISS": 0.04, "r²SCAN": 0.2}, "emitted_light_eV": {"DD-r²SCAN": 0.2}, "absorbed_light_that_frees_the_carrier_eV": {"HSE06": 2.62, "DD-r²SCAN": 3.74, "HISS": 3.21, "r²SCAN": 1.65}, "direct_multiphonon_cross_section_at_300_K_cm²": {"HSE06": 1.3e-16, "DD-r²SCAN": 6.6e-16, "HISS": 3.9e-16, "r²SCAN": 4.7e-18}, "its_range_among_the_hybrids_in_decades": 0.7, "in_HSE06": {"coupling_eV_per_u½Å": 0.0081, "coupling_taken_at": "Ca_Al–H_i(+1)", "Sommerfeld_factor_at_300_K": 1.0, "coefficient_at_300_K_cm³_per_s": 1e-09, "cross_section_cm²": {"150 K": 1.7e-16, "450 K": 1.2e-16}, "its_activation_energy_near_300_K_eV": -0.01}}, "agreement_between_methods": {"the_level_lies": {"in the gap's lower half": "HSE06, DD-r²SCAN, HISS and r²SCAN"}, "the_lower_barrier_on_the_curves_is": {"the hole's": "HSE06, DD-r²SCAN, HISS and r²SCAN"}, "the_electron's_capture_is": {"inverted": "HSE06, DD-r²SCAN, HISS and r²SCAN"}, "the_hole's_capture_is": {"not inverted": "HSE06, HISS and r²SCAN", "inverted": "DD-r²SCAN"}, "range_of_λ_among_the_hybrids_as_percent_of_its_mean": 13}, "atoms_in_HSE06": {"orbital_that_takes_the_carrier": "By Löwdin's projections at x = 0.5 and one k-point, which can make like atoms differ, it has 41% on O11 (mostly p) and 37% on O4 (mostly p), and 11% on the half of the atoms that is furthest from the defect.", "bonds_and_near_distances_that_change_most_Å_from_+1_to_0": ["O11–Al4 2.240 → 2.013", "O4–O11 2.09 → 2.32", "O11–Al6 1.938 → 1.797", "O9–Ca1 2.895 → 3.023", "Al4–O10 1.803 → 1.907", "Al5–O12 1.890 → 1.983", "Al3–O4 1.870 → 1.782"], "columns": "atom | place at x = 0, in Å from the defect's middle | move to x = 1, in Å | moments at x = 0 and 1, in μB | Bader charges likewise", "nearest_atoms": ["H1 | 0.11 -0.95 -0.48 | 0.04 -0.07 -0.01 | 0.00 0.00 | 0.60 0.60", "Ca1 | -0.11 0.95 0.48 | 0.05 -0.08 -0.06 | 0.02 0.00 | 1.54 1.53", "O1 | 0.68 -0.67 -1.23 | 0.01 -0.03 -0.01 | 0.00 0.00 | -1.51 -1.51", "O2 | -1.05 -0.88 0.84 | -0.02 -0.02 0.01 | 0.00 0.00 | -1.66 -1.66", "O3 | 1.88 0.60 0.93 | 0.04 0.00 0.01 | 0.00 0.00 | -1.67 -1.68", "O4 | -0.98 2.79 0.94 | 0.00 -0.19 -0.02 | 0.35 0.00 | -1.39 -1.67", "Al1 | -0.08 -2.10 -2.24 | 0.00 -0.01 -0.01 | 0.00 0.00 | 2.59 2.59", "O5 | 1.61 -1.90 0.89 | 0.00 0.00 0.00 | 0.00 0.00 | -1.72 -1.72", "O6 | 0.66 2.08 -1.35 | 0.00 0.00 -0.01 | 0.00 0.00 | -1.69 -1.69", "O7 | -1.70 -2.14 -1.32 | 0.00 0.00 0.00 | 0.00 0.00 | -1.72 -1.72", "Al2 | 2.44 -0.64 -0.38 | 0.02 0.00 0.00 | 0.00 0.00 | 2.59 2.59", "O8 | -1.57 0.73 -1.35 | -0.01 -0.02 -0.02 | 0.00 0.00 | -1.69 -1.69", "O9 | -1.65 0.88 2.93 | -0.03 -0.02 0.04 | 0.01 0.00 | -1.71 -1.72", "O10 | 0.85 2.07 2.99 | -0.01 0.04 -0.01 | 0.00 0.00 | -1.73 -1.72", "Al3 | -2.55 2.20 1.78 | 0.04 -0.03 -0.04 | 0.01 0.00 | 2.59 2.59", "Al4 | -0.01 3.51 2.34 | -0.09 0.06 -0.14 | 0.01 0.00 | 2.58 2.59", "O11 | -0.82 4.87 0.75 | 0.06 0.03 0.10 | 0.50 0.00 | -1.26 -1.72", "Al5 | -2.52 4.89 -0.03 | 0.09 0.01 0.07 | 0.01 0.00 | 2.59 2.59", "Al6 | -0.03 6.31 1.77 | -0.02 -0.01 -0.06 | 0.02 0.00 | 2.59 2.59", "O12 | -3.92 4.87 -1.30 | 0.02 0.01 0.01 | 0.00 0.00 | -1.73 -1.72"]}, "curves_in_HSE06": {"columns": "x | Q in u½Å | the cell's energy in eV above its own minimum, of Ca_Al–H_i(+1) | of Ca_Al–H_i(0). Brackets mark a point that the curve leaves out, as one charge's electrons are changing their state there or before it, and a dash one that wasn't obtained.", "points": ["-1.49 | -2.86 | 2.605 | 8.242", "-1.11 | -2.11 | 1.405 | 5.934", "-0.73 | -1.40 | 0.607 | 4.059", "-0.37 | -0.70 | 0.150 | 2.559", "0.00 | 0.00 | 0.000 | 1.390", "0.25 | 0.48 | 0.066 | 0.791", "0.50 | 0.96 | 0.253 | 0.356", "0.75 | 1.43 | 0.531 | 0.090", "1.00 | 1.91 | (0.788) | 0.000", "1.31 | 2.51 | (0.992) | 0.146", "1.63 | 3.12 | – | 0.609", "1.95 | 3.72 | – | 1.411", "2.27 | 4.34 | – | 2.613"]}, "host_crystal": {"primitive_cell_Å": ["-4.7596 0.0000 0.0000", "2.3798 -4.1219 0.0000", "-2.3798 1.3740 4.3321"], "supercell_matrix": [[-2, -3, -1], [0, 2, -1], [3, 0, -1]], "nearest_image_Å": 12.7, "means_over_directions_in_r²SCAN": {"optical_permittivity": 3.1, "static_permittivity": 10.1, "mean_longitudinal_optical_phonon_meV": 108}, "masses_of_one_band_and_valley_in_HSE06": {"electron": {"density_of_states": 0.38, "harmonic_mean": 0.38}, "hole": {"density_of_states": 2.1, "harmonic_mean": 0.9}}}, "notes_on_the_results": {"notes_with_values_in_HSE06_unless_they_name_another_method": ["This Ca_Al–H_i(0) lies 0.12 eV above the lowest that was found at that charge, and so is metastable. The level between the two charges' lowest states is at 0.71 eV from the valence band's edge."]}, "run_times": ["HSE06 relaxation and search for lower electronic states in our DFT code, 4 runs (191 atoms): 23 to 43 s each on one H100.", "HSE06 in our DFT code: both charges' relaxations, the points of both curves, and the searches for lower electronic states (191 atoms): 151 s on one H100.", "HSE06 relaxation of the perfect supercell, and band edges in the primitive cell, in our DFT code (190 atoms): 22 s on one H200.", "HSE06 electron–phonon couplings with the band edges in our DFT code (191 atoms): 121 s on one H100.", "DD-r²SCAN in our DFT code: both charges' relaxations, the points of both curves, and the searches for lower electronic states (191 atoms): 209 s on one H100.", "DD-r²SCAN relaxation of the perfect supercell, and band edges in the primitive cell, in our DFT code (190 atoms): 14 s on one H200.", "HISS in our DFT code: both charges' relaxations, the points of both curves, and the searches for lower electronic states (191 atoms): 253 s on one H100.", "HISS relaxation of the perfect supercell, and band edges in the primitive cell, in our DFT code (190 atoms): 28 s on one H200.", "r²SCAN in our DFT code: both charges' relaxations, the points of both curves, and the searches for lower electronic states (191 atoms): 571 s on 32 vCPUs (Intel Xeon 6975P-C).", "r²SCAN relaxation of the perfect supercell, and band edges in the primitive cell, in our DFT code (190 atoms): 12 s on 32 vCPUs (AMD EPYC)."]}